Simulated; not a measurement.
{"formula": "Ag2C2O5", "space_group": "P1", "property": "lattice thermal conductivity", "of": {"temperature_K": 300}, "method": {"name": "the phonons' Boltzmann equation by relaxation times, with three-phonon and isotope scattering, and wave-like tunnelling between branches, on forces from r²SCAN", "program": "The DFT code and phono3py 4.13, with our own scripts for the force constants", "known_error": "In our tests near 300 K, some in PBEsol, crystals that were too anharmonic for this method or had imaginary modes came out at 0.3 to 4 times the measured value."}, "notes": ["The crystal is taken as perfectly ordered, and any mixing of its elements on one kind of site, as in a solid solution, would usually lower the conductivity, and greatly if their masses differ widely.", "An element's sites are numbered in the order in which the structure lists them.", "Wavevectors q are in the reciprocal axes of the conventional cell.", "The remaining notes are on the crystal's structure and ground state.", "r²SCAN puts Cu's and Ag's filled d levels too high, so such a compound's gap is typically 0.8 to 1.5 eV too narrow, and can close."], "caution": "Some of these results are doubtful; see the notes after them.", "structure": {"cell": {"a": 3.791, "b": 5.283, "c": 5.696, "alpha": 75.92, "beta": 96.84, "gamma": 88.52}, "sites": [["Ag", "1a", 0, 0, 0], ["Ag", "1a", 0.2675, 0.2363, 0.3981], ["C", "1a", 0.3865, 0.5091, 0.8612], ["C", "1a", 0.6874, 0.7071, 0.5007], ["O", "1a", 0.217, 0.5777, 1.0126], ["O", "1a", 0.4921, 0.7223, 0.6932], ["O", "1a", 0.453, 0.2805, 0.8475], ["O", "1a", 0.7106, 0.9319, 0.3659], ["O", "1a", 0.8074, 0.4953, 0.4831]], "relaxed_in": "r²SCAN", "starting_structure": "a calculated one from the Alexandria database"}, "values": {"conductivity_W_per_m_K": null}, "ground_state": {"method": "r²SCAN", "program": "dft", "energy_above_hull_meV_per_atom": 80, "magnetic_order": "none"}, "notes_on_the_results": {"notes": ["The conductivity isn't settled, since the fitted force constants give imaginary phonons, among them a long sound wave of 9i cm⁻¹ at q = (1/12, 0, 1/12) (in the Brillouin zone of P1), with 68% of its kinetic energy on Ag (34% on Ag2 and 34% on Ag1) and 24% on O, which may be the fit's error or a real instability.", "With the imaginary modes simply left out, phono3py gives 0.77 W/(m K) at 300 K, as a mean over directions, with principal values from 0.45 to 1.00. That is by relaxation times and tunnelling, and without four-phonon scattering. It may be far off, and counts as no value. In our test in DFT, five real crystals with modes of up to 110i cm⁻¹ came out at 0.3 to 1.9 times their measured conductivities.", "A separate calculation of its harmonic spectrum, by frozen waves, found no imaginary mode at its own wavevectors.", "The remaining notes are on the crystal's structure and ground state.", "The crystal's relaxation moved far from the starting structure."]}, "run_times": {"this_property": ["Drawing of randomly displaced supercells: 3 s on 4 vCPUs (AMD EPYC).", "r²SCAN single point, 278 runs: from 6 s (27 atoms, 2×2×2 k-mesh) to 40 s (36 atoms, 16 k-points) on 4 vCPUs, summing to 92 min.", "r²SCAN single point, 22 runs (45 atoms, 12 k-points): 6 to 16 s each on 16 vCPUs, summing to 3.9 min.", "r²SCAN DFPT permittivity and Born charges with their ground state (9 atoms, 140 k-points, further k-points of its own for the field's response): 64 s on 16 vCPUs (Intel Xeon).", "phono3py, harmonic phonons, after a fit of force constants to given forces (9 atoms, 1,053 q-points): 7.2 min on 16 vCPUs (Intel Xeon).", "phono3py, phonon Boltzmann transport by relaxation times with three-phonon scattering, after a fit of force constants to given forces (9 atoms, 1,053 q-points): 9.8 min on 16 vCPUs (Intel Xeon).", "Together these used 12 vCPU-hours."]}}